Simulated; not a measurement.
{"formula": "La3Cu3Sb4", "space_group": "I-43d", "property": "point defect", "of": {"defect": "interstitial La"}, "method": {"name": "HSE06 supercell at one k-point, with the atoms held where r²SCAN left them after a search in PBEsol, and corrected for its size", "program": "VASP 6.6.1, with our DFT code for the band gap and the permittivities, and pydefect 0.10.1 for the correction"}, "notes": ["Charges from +4 to −1 were calculated, in a supercell of 60 atoms whose images lie 9.9 Å apart. There, at one mean-value k-point, away from Γ, VASP relaxed 16 defect structures with PBEsol, and then, with r²SCAN, the best at each charge that the defect held. A relaxation stops, often at its first step in the second functional, once it is predicted to gain under 4 meV more in the first or 8 meV in the second, and that gain is counted. One that runs out of steps may have up to 50 meV left. The size correction (after Kumagai and Oba) uses a static permittivity of 25, from our DFT code's perturbation theory with r²SCAN. That functional gives this crystal a direct gap of only 0.43 eV, so the permittivity is a rough one, from a coarse k-mesh that avoids the points of high symmetry.", "Each charge's spin was chosen at a k-point that splits degenerate levels, and in PBEsol unless another came close there, so a higher one may be the true one. Only its likeliest places were calculated, so a lower one may have been missed. Only the nearest neighbours are listed, so longer bonds may be left out."], "caution": "Some of these results are doubtful; see the notes after them.", "structure": {"cell": {"a": 9.888}, "sites": [["La", "12a", 0.375, 0, 0.25], ["Cu", "12b", 0.875, 0, 0.25], ["Sb", "16c", 0.0779, 0.0779, 0.0779]], "relaxed_in": "r²SCAN", "starting_structure": "a calculated one from the Materials Project"}, "values": {"host_band_gap_eV": 0.54}, "ground_state": {"method": "r²SCAN", "program": "our DFT code", "energy_above_hull_meV_per_atom": 0, "magnetic_order": "none"}, "notes_on_the_results": {"notes": ["VASP then ran HSE06 on five of the defect's structures and on the perfect cell, with the atoms held. Those are the states that were stable in r²SCAN or might become so, with any other spin that lay lowest in PBEsol but that neither of the two could hold, and the hybrid hasn't tested any other charge. The valence-band top is the perfect cell's highest level, moved by r²SCAN's step from its k-point to the true top, and the gap of 0.5 eV is HSE06's by our DFT code. These values leave out spin–orbit coupling, which narrows the ground state's gap by 0.10 eV.", "A carrier is widely spread in the hybrid. In so small a cell its exchange with itself and the size correction then make its level too deep, so that isn't settled.", "As the Fermi level rises through the gap, the defect's charge seems to go from +4 to +3, then +1, then 0. (+4/+3) isn't settled, and came out 0.32 eV above the valence-band top and 0.22 eV below the conduction-band bottom. (+3/+1) isn't settled: at a charge of +1, a further electron may well be held like the one before it, but this method can't show by how much. (+1/0) isn't settled: at a charge of +1, a further electron may well be held like the one before it, but this method can't show by how much. It isn't known whether the defect can turn negative.", "Counting from the valence-band top, the study from r²SCAN's energies, in the same gap, has (+4/+3) at 0.30 eV; (+3/+2) at 0.46 eV; (+2/+1) not settled; (+1/0) not settled. Not all of that study's levels are settled.", "At a charge of +3, with two unpaired electrons, it has 5 Sb at 2.91 to 3.45 Å, 3 La at 3.23 to 3.30 Å and 5 Cu at 3.23 to 3.42 Å, and one Sb atom has moved 1.7 Å away from it. At a charge of +2, with one unpaired electron and 44% of the atoms' spin on two La, it has 5 Sb at 2.90 to 3.40 Å, 3 La at 3.22 to 3.30 Å and 5 Cu at 3.22 to 3.44 Å, and one Sb atom has moved 1.7 Å away from it. At a charge of +4, with one unpaired electron and 31% of the atoms' spin on two La, it has 5 Sb at 2.91 to 3.37 Å, 6 Cu at 3.23 to 3.52 Å and 3 La at 3.24 to 3.30 Å, and one Sb atom has moved 1.7 Å away from it.", "At a charge of +3 a carrier has a wide orbital, which in so small a cell gains up to 0.09 eV too much by exchange with itself, so it may be bound that much less.", "Where La has a partly filled d or f shell, its levels are less sure, since its structures and spins come from semilocal functionals, and a hybrid too can misplace such a shell. Much of the conduction-band bottom lies on La, whose 4f levels r²SCAN misplaces, so the defect's levels are less sure than usual. Not every starting structure settled in the search for a distortion that traps an electron at a charge of +1, so a lower state at a charge of 0 may have been missed.", "These further numbers aren't settled. By HSE06's own states, at +4, +3, +2, +1 and 0, (+2/+1) lies 0.12 eV inside the conduction band, and (+1/0) lies 0.28 eV inside the conduction band. The energy of so spread an electron depends on the cell. At its one k-point, the perfect crystal's lowest empty level lies 0.61 eV above the conduction-band bottom, and the electron gains up to 0.09 eV by exchange with itself.", "In r²SCAN another spin lay about as low at a charge of +3 and +2. The hybrid may not have been run with that spin, so such a charge may be more stable than it seems here.", "The remaining notes are on the crystal's structure and ground state.", "The ground state's band edges weren't searched for again with spin–orbit coupling, so its gap with that may be too wide.", "In r²SCAN, a gap as narrow as this crystal's is often half the real one, or less."], "on_the_method": {"known_error": "This sort of defect wasn't checked systematically, but donors' levels deeper than 0.1 eV were 0.3 eV from measured ones on average, and anion vacancies' 0.5 eV."}}, "run_times": {"this_property": ["Our DFT code, r²SCAN single point (20 atoms, 3×3×3 k-mesh): 12 s on 4 vCPUs (Intel Xeon 6975P-C).", "Our DFT code, HSE06 single point with band energies (20 atoms, 32 k-points, bands at 1 k-point): 5.2 min on 16 vCPUs (Intel Xeon).", "Our DFT code, r²SCAN single point with band energies (20 atoms, 4×4×4 k-mesh, bands at 4 k-points): 39 s on 4 vCPUs (Intel Xeon).", "Our DFT code, r²SCAN DFPT permittivity and Born charges with their ground state (20 atoms, 3×3×3 k-mesh): 15 min on 16 vCPUs (Intel Xeon).", "Our DFT code, r²SCAN DFPT Γ-point phonons with their ground state (20 atoms, 3×3×3 k-mesh): 24 min on 16 vCPUs (AMD EPYC).", "pydefect, finite-size charge corrections, 27 runs: 2 to 3 s each on 4 vCPUs (AMD EPYC), summing to 70 s.", "Its runs, timed or not, include those on the perfect crystal, and the semilocal search for the defect's structures."]}}